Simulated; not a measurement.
{"formula": "Ba2Ca2SbAsO", "space_group": "I4mm", "property": "piezoelectric response", "method": {"name": "r²SCAN+rVV10, from the Berry phases and stresses of strained cells, the Born charges and the vibrations at Γ, at 0 K, with the response to a field in r²SCAN", "program": "dft", "known_error": "In our tests of r²SCAN on three crystals like wurtzite, d₃₃ was 2 to 20% from the measured one, and a soft crystal's coefficients, or those whose electrons' and atoms' parts largely cancel, can be much further off."}, "notes": ["The coefficients are the independent ones of one domain, in Voigt's notation, with x along a and y in the plane of a and b. e is for a held strain, and d for a free crystal. Both change sign in the inverted crystal.", "The values leave out spin–orbit coupling.", "The remaining notes are on the crystal's structure and ground state.", "Without spin–orbit coupling, a narrow gap in r²SCAN+rVV10 of a compound of Sb, Te, Hg or Tl can be too wide as well as too narrow.", "With spin–orbit coupling a gap in r²SCAN+rVV10 is usually too narrow, so it needn't be nearer the real one than the gap without."], "structure": {"cell": {"a": 4.783, "c": 17.33}, "sites": [["Ba", "2a", 0, 0, 0], ["Ba", "2a", 0, 0, 0.3365], ["Ca", "4b", 0, 0.5, 0.1602], ["Sb", "2a", 0, 0, 0.7908], ["As", "2a", 0, 0, 0.5398], ["O", "2a", 0, 0, 0.1581]], "relaxed_in": "r²SCAN+rVV10", "starting_structure": "a calculated one from the Open Quantum Materials Database"}, "values": {"largest_longitudinal_e_C_per_m2": 0.33, "largest_longitudinal_d_pC_per_N": 5.2, "largest_shear_d_pC_per_N": 5.7, "size_of_hydrostatic_d_pC_per_N": 0.7, "largest_longitudinal_g_mV_m_per_N": 29.9, "largest_thickness_coupling_k2_percent": 0.8, "largest_shear_thickness_coupling_k2_percent": 0.6, "largest_clamped_film_e31f_C_per_m2": 0.26, "largest_harvesting_figure_GPa": 0.4, "e_C_per_m2": {"e15": 0.0, "e31": -0.17, "e33": 0.33}, "d_pC_per_N": {"d15": 0.2, "d31": -2.2, "d33": 5.2}, "elastic_constants_GPa": {"C11": 95.4, "C12": 34.5, "C13": 22.7, "C33": 82.6, "C44": 22.8, "C66": 54.9}}, "ground_state": {"method": "r²SCAN+rVV10", "program": "dft", "energy_above_hull_meV_per_atom": 8, "magnetic_order": "none"}, "notes_on_the_results": {"notes": ["The longitudinal e is largest in size along c, at +0.33 C/m². Of that, −0.07 comes from the electrons with the atoms held, and +0.40 from the atoms' shifts, to which the vibration at 106 cm⁻¹ (57% Ba and 42% Sb, by kinetic energy) gives +0.34.", "A plate's most nearly longitudinal thickness vibration has a coupling k² of up to 0.8%, with the plate's normal along c. Along it, the static permittivity with the cell held is 19.4, and the stiffness against stretching is 83 GPa. A shear thickness vibration's k² is up to 0.6%, with the normal along (x, y, z) = (0.59, 0.00, 0.81). Its motion is along (x, y, z) = (0.81, 0.00, −0.59), with an e of 0.19 C/m² in size and a stiffness at zero field of 32.2 GPa. The static permittivity along that normal is 19.7.", "In a film that its substrate holds in the plane, the transverse coefficient e₃₁,f, which is the charge on its faces for a stretch in the plane, is up to 0.26 C/m² in size, with the film's normal along c. With that normal, e₃₁,f is −0.26 C/m² for any stretch in the plane. Of the −0.26, +0.04 comes from the electrons with the atoms held, and −0.30 from the atoms' shifts, to which the vibration at 76 cm⁻¹ (76% Ba, by kinetic energy) gives −0.37. The harvesting figure e₃₁,f²/ε is up to 0.40 GPa, with the normal along c, where the film's relative permittivity is 19.5.", "In size, the largest longitudinal d is 5.2 pC/N, along c. The largest voltage coefficient g of a plate with electrodes on its faces, which is d over the free crystal's permittivity, both along its normal, is 29.9 mV m/N, along c. The largest shear coefficient of any cut is 5.7 pC/N in size, with the field along any direction 36° from c, and the shear in a plane that contains the field. The hydrostatic coefficient, which is the polarisation that an equal pressure on all sides gives, is 0.7 pC/N in size. For a field along the polar axis, in whichever sense gives the larger result, the least of the three principal strain coefficients is −2.2 pC/N."]}, "run_times": {"this_property": ["r²SCAN+rVV10 finite-difference Γ-point phonons with their ground state (7 atoms, 243 k-points): 62 s on 16 vCPUs (AMD EPYC).", "r²SCAN DFPT permittivity and Born charges with their ground state (7 atoms, 243 k-points, further k-points of its own for the field's response): 41 s on 16 vCPUs (AMD EPYC).", "r²SCAN+rVV10 single point with Berry-phase polarisation, 5 runs (7 atoms, 10×10×10 k-mesh): 13 to 36 s each on 16 vCPUs, summing to 1.8 min.", "Together these used 56 vCPU-minutes."]}}